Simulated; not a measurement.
{"formula": "RbScCr2O8", "space_group": "C2/m", "property": "band gap", "method": {"name": "HSE06, without phonons or spin–orbit coupling, but for the values that name the coupling", "program": "dft", "known_error": "We have no test on chromates, and in our tests on 35 oxides of other early transition metals with wide gaps, HSE06 lay 1.0 eV above the measured edge of absorption on average."}, "notes": ["The chromate ion also absorbs light below this gap, by an excitation within the ion, so the gap is no edge of absorption.", "Coordinates of k are in the reciprocal axes of the conventional cell."], "structure": {"cell": {"a": 9.052, "b": 5.607, "c": 8.099, "beta": 94.37}, "sites": [["Rb", "2a", 0, 0, 0], ["Sc", "2c", 0, 0, 0.5], ["Cr", "4i", 0.3697, 0, 0.7087], ["O", "4i", 0.225, 0, 0.5742], ["O", "4i", 0.3201, 0, 0.8938], ["O", "8j", 0.0299, 0.2576, 0.3187]], "relaxed_in": "r²SCAN", "starting_structure": "a calculated one from the Materials Cloud three-dimensional crystals database, as copied in the data set Massive Atomic Diversity"}, "values": {"band_gap_eV": 3.8, "gap_type": "indirect", "valence_top_at": "zone-boundary point k = (0, 0, 0.5)", "conduction_bottom_at": "Γ", "least_direct_gap_eV": 3.83, "least_direct_gap_at": "Γ", "band_gap_with_spin_orbit_eV": 3.79}, "ground_state": {"method": "r²SCAN", "program": "dft", "energy_above_hull_meV_per_atom": 0, "band_gap_eV": 2.72, "magnetic_order": "none"}, "notes_on_the_results": {"notes": ["The gap with spin–orbit coupling is HSE06's, less the 0.01 eV that the coupling takes from the gap in r²SCAN on this structure."]}, "run_times": {"this_property": ["HSE06 single point with band energies (12 atoms, 48 k-points, bands at 5 k-points): 12 s on 16 vCPUs (AMD EPYC).", "r²SCAN+SOC single point with band energies (12 atoms, 48 k-points, with a search for the band edges over many further k-points): 10 s on 16 vCPUs (AMD EPYC).", "Together these used 5.9 vCPU-minutes.", "Of these, the runs added for a study of the band edges with spin–orbit coupling (methods run: r²SCAN+SOC) used 2.7 vCPU-minutes.", "A calculation may also rest on runs that weren't added for it."]}}